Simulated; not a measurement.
{"formula": "Y2Pd5Ag", "space_group": "I4/mmm", "property": "orbital make-up of the electronic states", "method": {"name": "r²SCAN, with Löwdin's projections of the states", "program": "our DFT code", "known_error": "In our tests on 61 crystals, our DFT code and VASP agreed within 0.05 eV on a centre and 1 point on a share nine times in ten, but another choice of orbitals often changes a share by 10 to 60% of itself, and typically moves a centre by 0.1 eV, or by 0.3 for an early metal's d and 0.7 for a metal's p."}, "notes": ["Our DFT code projects the states on free atoms' orbitals, made orthogonal by Löwdin's method, and our own script averages over energy, so counts and shares are approximate.", "A shell's centre is the mean energy of the middle 80% of its filled states, over all its element's atoms, and its marks are the means around their 10% and 90% points. Its count includes its share of the bonds, so a formally empty shell has one too.", "Energies are from the Fermi level, and states are counted down to −12 eV, or −17 for Y 4d. A shell may have gaps between its marks, so its centre is a mean and needn't be a level. Weight in a distant band can pull a mark far out, and the centre too.", "Densities of states are of both spins, and are converged to about 5%, except beside narrow peaks and in dips. Those at the Fermi level are averaged over about 0.1 eV, so beside a steep edge they take in its tail.", "The d shell of Y is wide enough to take in part of the neighbours' states, so its weight in the filled states and at the Fermi level can be too high."], "caution": "Some of these results are doubtful; see the notes after them.", "values": {"filled_shells": {"Y 4d": {"electrons_per_atom": 2.0, "centre_eV": -2.97, "lower_mark_eV": -5.1, "upper_mark_eV": -0.6}, "Pd 4d": {"electrons_per_atom": 9.3, "centre_eV": -2.89, "lower_mark_eV": -4.4, "upper_mark_eV": -1.5}, "Ag 4d": {"electrons_per_atom": 9.7, "centre_eV": -5.26, "lower_mark_eV": -5.7, "upper_mark_eV": -3.3}}, "states_at_the_fermi_level_per_eV_per_atom": 0.18, "mean_states_per_eV_per_atom_in_ranges_from_the_fermi_level": {"−1.5 to 0 eV": 0.55, "−0.3 to 0 eV": 0.21, "0 to 0.3 eV": 0.15, "0 to 1.5 eV": 0.23}, "shares_at_the_fermi_level_percent": {"Y 4d": 35, "Pd 4d": 14, "the rest": 51}, "states_at_the_fermi_level_per_eV_per_atom_of_its_element": {"Y 4d": 0.25, "Pd 4d": 0.04, "Ag 4d": 0.007}}, "structure": {"cell": {"a": 5.912, "c": 7.987}, "sites": [["Y", "4c", 0, 0.5, 0], ["Pd", "2a", 0, 0, 0], ["Pd", "8f", 0.25, 0.25, 0.25], ["Ag", "2b", 0, 0, 0.5]], "relaxed_in": "r²SCAN", "starting_structure": "a calculated one from the Alexandria database"}, "ground_state": {"method": "r²SCAN", "program": "our DFT code", "energy_above_hull_meV_per_atom": 11, "magnetic_order": "none"}, "notes_on_the_results": {"notes": ["Within 1.5 eV of the Fermi level the density of states, per eV and atom and averaged over about 0.1 eV, is highest (1.21) at the lower end of that range. Within 1.5 eV of the Fermi level it is lowest (0.047) at +1.05 eV.", "The rest of the states lies in shells that aren't named, such as most elements' outer s, or in no orbital, as between the atoms. At the Fermi level it is so large that the named shells are a poor description. Most metals' empty p shells aren't projected on, so their neighbours' counts and shares take in part of that weight.", "The remaining notes are on the crystal's structure and ground state.", "The crystal lies 11 meV per atom above another structure of this formula, one built by analogy with a form of Y₂Pd₅Au, in space group Pbam."]}, "run_times": {"this_property": ["Our DFT code, r²SCAN single point with density of states (8 atoms, 9×9×9 k-mesh, 16×16×16 k-mesh for the density of states): 16 s on 16 vCPUs (AMD EPYC)."]}}